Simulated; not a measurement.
{"formula": "NiRhPdAl", "space_group": "F-43m", "property": "magnetic moments under pressure", "method": {"name": "r²SCAN, from cells of slightly less and more volume with the shape and atoms relaxed, at 0 K", "program": "dft", "known_error": "In our tests of r²SCAN on three strongly magnetic metals, the net moment's fall with pressure was within 12% of the measured one in two of them, but three times too small in YFe₂, and in 29 crystals whose d ln m/d ln V was 1 or more, another meta-GGA found no magnetic order in half, and typically differed by a factor of two in the rest."}, "notes": ["The remaining notes are on the crystal's structure and ground state.", "r²SCAN can give a metal moments that are too large, or that the real one lacks, and can choose the wrong order."], "caution": "Some of these results are doubtful; see the notes after them.", "structure": {"cell": {"a": 5.943}, "sites": [["Ni", "4a", 0, 0, 0], ["Rh", "4c", 0.25, 0.25, 0.25], ["Pd", "4d", 0.75, 0.75, 0.75], ["Al", "4b", 0.5, 0.5, 0.5]], "relaxed_in": "r²SCAN", "starting_structure": "a calculated one from the Alexandria database"}, "values": {"log_moment_slope_with_log_volume": 1.09, "hydrostatic_bulk_modulus_GPa": 200}, "ground_state": {"method": "r²SCAN", "program": "dft", "energy_above_hull_meV_per_atom": 82, "magnetic_order": "antiferromagnetic", "kind_of_order_is_decided_in_this_method": false}, "notes_on_the_results": {"notes": ["With 2% less and more volume (steps of 0.02 in ln V), and the shape and atoms relaxed, in the same magnetic order, the pressure changes by +4.19 and −3.80 GPa, which is a bulk modulus of 200 GPa.", "The integral of the spin density's size, which is 0.28 μB per atom, changes by −2.22% when squeezed and by +2.13% when stretched, so d ln m/d ln V is 1.09.", "Its elastic constants didn't settle whether the structure is mechanically stable, and these results are for it with its symmetry kept.", "The remaining notes are on the crystal's structure and ground state.", "The magnetic order is undecided, since the lowest states are too close to rank with confidence.", "A non-collinear magnetic order, of which none was calculated, is likely to be lower.", "In its magnetic order, a distortion strains the crystal by up to 1.1%, which is averaged out in the structure that is given."]}, "run_times": {"this_property": ["r²SCAN relaxation in a fixed cell, 7 runs (16 atoms, 400 k-points, spin-polarised, 1 step): 38 to 89 s each on 16 vCPUs (Intel Xeon), summing to 7.0 min."]}}